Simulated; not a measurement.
{"formula": "Dy6Zn23", "space_group": "Fm-3m", "property": "Bader charges", "method": {"name": "r²SCAN, with Bader's analysis of the density", "program": "our DFT code", "known_error": "In our tests on ten compounds of lanthanides with 4f in the core, our DFT code's charge on the lanthanide was 0.03 to 0.08 e higher than VASP's, and no other element's differed by more."}, "notes": ["Sites are numbered by element in the order of the structure's list, and are given only where an element's atoms differ by 0.05 e or more.", "A Bader charge is not an oxidation state: in a salt it's usually smaller, and in an alloy it also counts how the atoms share the space.", "Our own script averages the atoms' charges, and gives any maximum of the density on a bond between two like atoms of a non-metal or metalloid to those atoms.", "Electrons between the atoms, as in an electride, count as an atom's unless the density has a maximum there.", "The remaining notes are on the crystal's structure and ground state.", "Dy is calculated as trivalent, with its 4f electrons held in the core, so their moment and levels are left out. Its PAW file is pslibrary's, regenerated with an added f projector that was set by agreement with VASP."], "structure": {"cell": {"a": 12.531}, "sites": [["Dy", "24e", 0.2921, 0, 0], ["Zn", "4a", 0, 0, 0], ["Zn", "24d", 0, 0.25, 0.25], ["Zn", "32f", 0.1234, 0.1234, 0.1234], ["Zn", "32f", 0.3278, 0.3278, 0.3278]], "relaxed_in": "r²SCAN", "starting_structure": "a calculated one from the Materials Project"}, "values": {"mean_charges_e": {"Dy": 1.35, "Zn": -0.34}, "charges_of_unlike_sites_e": {"Zn1": -0.06, "Zn2": -0.38, "Zn3": -0.23, "Zn4": -0.46}, "mean_basin_volumes_Å3": {"Dy": 18.8, "Zn": 16.3}, "electrons_outside_the_atoms_per_formula_unit": 0.25}, "ground_state": {"method": "r²SCAN", "program": "our DFT code", "energy_above_hull_meV_per_atom": 18, "magnetic_order_without_4f_moments": "none"}, "notes_on_the_results": {"notes": ["The density has maxima away from the nuclei, whose 0.25 electrons per formula unit belong to no atom."]}, "run_times": {"this_property": ["Our DFT code, r²SCAN single point with Bader charges (29 atoms, 6×6×6 k-mesh): 29 s on 16 vCPUs (AMD EPYC)."]}}